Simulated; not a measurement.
{"formula": "Ba3Al2Se6", "space_group": "C2/c", "property": "surface energy and band edges", "of": {"face": "(1 1 -1)", "termination": "Se, with Ba at 0.11 Å beneath it as cut"}, "method": {"name": "r²SCAN+rVV10 on a slab, with HSE06 for the band edges that are marked so", "program": "dft", "known_error": "In our tests on ten faces, ionisation energies were on average 0.4 eV off in HSE06 and 0.8 in r²SCAN, and up to 1.1 and 1.7 too low (MgO), and seven faces' affinities 0.3 and 0.4 eV off on average, and up to 0.9 and 1.2; the surface energy is untested."}, "notes": ["The cut breaks 13.0 Ba–Se (3.22 to 3.54 Å) bonds per nm², for the two new faces together.", "The slab is bare and stoichiometric. A learned potential (PET-OMat) chose its cut and starting positions, from which r²SCAN+rVV10 relaxed it, with its middle held. A reconstruction may have been missed.", "The remaining notes are on the crystal's structure and ground state.", "The gap in r²SCAN+rVV10 is typically 20 to 30% too narrow, by our tests."], "values": {"surface_energy_J_per_m2": 0.44, "ionisation_energy_eV": 5.09, "electron_affinity_eV": 2.11, "ionisation_energy_hse06_eV": 5.38, "electron_affinity_hse06_eV": 1.89, "gap_at_face_eV": 2.98, "tensile_surface_stress_averaged_over_directions_N_per_m": 0.3, "outer_atoms_move_out_from_slab_middle_A": {"Se": 0.07}}, "structure": {"cell": {"a": 9.422, "b": 14.949, "c": 9.388, "beta": 91.79}, "sites": [["Ba", "4e", 0, 0.0354, 0.25], ["Ba", "8f", 0.0956, 0.3616, 0.0123], ["Al", "8f", 0.1837, 0.1639, 0.5652], ["Se", "8f", 0.0628, 0.1418, 0.9575], ["Se", "8f", 0.1805, 0.4533, 0.3335], ["Se", "8f", 0.2243, 0.3083, 0.6718]], "relaxed_in": "r²SCAN+rVV10", "starting_structure": "a guess, made by putting other elements into another crystal's structure, and relaxing or resizing it with learned potentials", "slab": {"atoms": 66, "thickness_A": 18.5, "surface_cell": {"a": 8.84, "b": 12.78, "gamma": 108.1}}}, "ground_state": {"method": "r²SCAN+rVV10", "program": "dft", "energy_above_hull_meV_per_atom": 7, "magnetic_order": "none"}, "run_times": {"this_property": ["The learned potential PET-OMat, first guess at the structure, which DFT may not use (22 atoms): 9 s on 4 vCPUs (Intel Xeon).", "The learned potential PET-OMat, screening and relaxations of candidate slabs, 3 runs (at most 128 atoms): from 53 s (1 face) to 8.6 min (16 faces) on 16 vCPUs, summing to 11 min.", "r²SCAN+rVV10 relaxation in a fixed cell, 6 runs (4 k-points, cell with vacuum): from 22 s (44 atoms, 5 steps) to 65 s (66 atoms, 7 steps) on 16 vCPUs, summing to 4.2 min.", "r²SCAN+rVV10 single point, 12 runs: from 11 s (22 atoms, 36 k-points) to 77 s (66 atoms, 9 k-points, cell with vacuum) on 16 vCPUs, summing to 6.4 min.", "r²SCAN+rVV10 single point with band energies, 4 runs: from 7 s (22 atoms, 3×3×3 k-mesh, bands at 1 k-point) to 2.3 min (66 atoms, 9 k-points, bands at 14 k-points, cell with vacuum) on 16 vCPUs, summing to 6.0 min.", "r²SCAN+rVV10 single point with band energies (22 atoms, 12 k-points, bands at 1 k-point): 20 s on 4 vCPUs (Intel Xeon).", "HSE06 single point with band energies (22 atoms, 3×3×3 k-mesh, bands at 5 k-points): 47 s on 32 vCPUs (Intel Xeon).", "HSE06 single point, 3 runs (44 atoms, cell with vacuum): from 44 s (2 k-points) to 3.6 min (4 k-points) on 16 vCPUs, summing to 6.6 min.", "Together these used 9.7 vCPU-hours.", "These runs were for 3 cuts of its faces together."]}}